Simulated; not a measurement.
{"reaction": "Fe(dmamp)2 → Fe(dmamp) + dmamp", "what": "Loss of dmamp from bis(1-dimethylamino-2-methyl-2-propoxo)iron as a radical, in the gas", "ligands": {"dmamp": "1-dimethylamino-2-methyl-2-propoxo"}, "about": "Each species is calculated as one uncharged molecule in vacuum, in its lowest form found, whatever its form in a real solid, liquid or vapour. Molecules are chosen to fill series, and some have never been made.", "series": ["Loss of dmamp from M(dmamp)2 as a radical, in the gas", "Loss of X from FeX2 as a radical, in the gas"], "method": {"program": "The DFT code, in Gaussian basis sets, with all electrons and scalar relativity (X2C).", "structures": "Shapes, conformers and spins were searched with the learned potential OrbMol-v2. The lowest few of each spin were then relaxed in PBE0-D3(BJ), which also gave the harmonic vibrations. That used x2c-TZVPPall on C and H, and the energies' basis on other atoms.", "energies": "Single points on those structures, each with a search for lower electronic states, in x2c-TZVPPall (quadruple zeta from K on) with added diffuse functions, and with no counterpoise correction. Open shells are unrestricted, and so is a singlet where that lowers it. Each species has the spin that is lowest in ωB97M-V, which is the main method. ωB97M(2) is a double hybrid. Its second-order term can fail badly for a partly filled d shell, above all in the first row.", "thermal_terms": "An ideal gas at 1 bar, of rigid rotors with PBE0-D3(BJ)'s unscaled harmonic vibrations. The entropy of modes under about 100 cm⁻¹ is damped by Grimme's formula. Only one conformer counts, so entropies and free energies of floppy molecules are rough. All the methods share these terms, and the spin–orbit shift.", "charges_and_bond_orders": "Intrinsic charges and spin populations come from the DFT code's own form of intrinsic atomic orbitals, and bond orders are Wiberg–Mayer indices in similar orbitals.", "spin_orbit_coupling": "Only degenerate radicals' first-order lowering is counted, from their PBE0 orbitals, or for a free atom from the DFT code's built-in PBE atom."}, "check_against_measurements": "This reaction counts as unchecked, as the check had too few cases like it. On 30 measured transition metals' bond enthalpies (nearly all to F, Cl or methyl, and none of them to Zr or Hf), ωB97M-V is off by a mean of 18 kJ/mol (4.8%), and passes the marks that were set beforehand.", "check_of_the_search": "Of 139 random reactions that were searched again, with 2.5 times the effort and other random starts, 0 of 263 species and 2 of 32 saddles came out over 4 kJ/mol lower. The largest fall in a barrier was 41 kJ/mol (13%). The reaction enthalpies moved by a mean of 0.1 kJ/mol (0.04%). That leaves out 1 whose repeat hadn't ended.", "doubts": ["Some of these results are doubtful; see the notes after them."], "products_less_reactants": {"enthalpy_at_298_K_kJ_per_mol": {"ωB97M-V": 476.2, "PBE0-D3(BJ)": 434.0, "r²SCAN-D4": 427.5, "ωB97M(2)": 469.9}, "agreement": "The 4 values agree on its sign. They span 49 kJ/mol, or 10% of ωB97M-V's.", "its_parts_kJ_per_mol": {"ωB97M-V electronic energy": 486.1, "spin–orbit shift": 0.0, "PBE0-D3(BJ) zero-point energy": -10.9, "heating to 298 K": 0.9}, "PBE0-D3(BJ)_entropy_at_298_K_J_per_mol_K": 224, "ωB97M-V_Gibbs_energy_at_1_bar_kJ_per_mol": {"298 K": 410, "500 K": 362, "700 K": 314}, "D3(BJ)_dispersion's_part_of_PBE0's_value_kJ_per_mol": 26.6}, "the_broken_bond_in_PBE0-D3(BJ)": {"ligand": "dmamp", "binds": "by 2 of its 2 possible donor atoms", "distances_Å": {"Fe–O": 1.871, "Fe–N": 2.221}, "sum_of_those_bonds'_orders": 0.68, "ligand's_intrinsic_charge_e": -0.62, "ligand's_Bader_charge_e": -0.66, "electronic_energy_to_part_the_unrelaxed_fragments_kJ_per_mol": 484, "their_relaxation_afterwards_kJ_per_mol": {"the rest": -2, "the ligand": -38}}, "ceilings_on_the_rate": {"method": "A rough ceiling, as no path was searched: the equilibrium constant, times the rate at which the two products would rejoin if every collision of hard spheres 5 Å across did so, and at most kT/h. A barrier to rejoining, a change of spin or the need to line up makes the real rate lower, perhaps by powers of ten. It's the forward rate alone, in the high-pressure limit, so a small molecule at a reactor's pressure can be far slower, and a surface far faster. The rates aren't checked against measurements, and an error of 10 kJ/mol changes one 8-fold at 300 °C. The methods share their entropies, whose error can be tenfold too, and isn't in the spread.", "200 °C": {"log10_of_the_rate_per_s": {"ωB97M-V": -31.0, "PBE0-D3(BJ)": -26.3, "r²SCAN-D4": -25.6, "ωB97M(2)": -30.3}, "spread_across_methods_in_powers_of_ten": 5.4, "in_ωB97M-V": {"set_by": "the products' parting", "ΔH_kJ_per_mol": 475, "log10_of_the_prefactor_of_exp(−ΔH/RT)_per_s": 21.4}}, "300 °C": {"log10_of_the_rate_per_s": {"ωB97M-V": -21.8, "PBE0-D3(BJ)": -17.9, "r²SCAN-D4": -17.3, "ωB97M(2)": -21.2}, "spread_across_methods_in_powers_of_ten": 4.4, "in_ωB97M-V": {"set_by": "the products' parting", "ΔH_kJ_per_mol": 474, "log10_of_the_prefactor_of_exp(−ΔH/RT)_per_s": 21.4}}, "400 °C": {"log10_of_the_rate_per_s": {"ωB97M-V": -15.3, "PBE0-D3(BJ)": -12.0, "r²SCAN-D4": -11.5, "ωB97M(2)": -14.8}, "spread_across_methods_in_powers_of_ten": 3.8, "in_ωB97M-V": {"set_by": "the products' parting", "ΔH_kJ_per_mol": 472, "log10_of_the_prefactor_of_exp(−ΔH/RT)_per_s": 21.4}}}, "species": [{"species": "Fe(dmamp)2", "name": "bis(1-dimethylamino-2-methyl-2-propoxo)iron", "formula": "C12H28FeN2O2", "spin": "quintet", "⟨S²⟩_in_ωB97M-V": 6.016, "spins_tried": ["singlet", "triplet", "quintet"], "electronic_energies_of_other_low_spins_over_this_one_kJ_per_mol": {"triplet": {"ωB97M-V": 12.9, "PBE0-D3(BJ)": 31.9, "r²SCAN-D4": 5.2, "ωB97M(2)": -18.3}, "broken-symmetry singlet (a mixture of spins, with ⟨S²⟩ = 0.89 in ωB97M-V)": {"ωB97M-V": 64.3, "PBE0-D3(BJ)": 80.1, "r²SCAN-D4": 41.1, "ωB97M(2)": 24.1}}, "starts_relaxed": {"by the learned potential": 74, "by DFT, until clearly higher": 7}, "in_PBE0-D3(BJ)": {"bonds_to_the_centre": [{"ligand": "dmamp", "count": 2, "binds": "by 2 of its 2 possible donor atoms", "distances_Å": {"Fe–O": 1.871, "Fe–N": 2.221}, "sum_of_those_bonds'_orders": 0.68, "ligand's_intrinsic_charge_e": -0.62}], "angles_degrees": {"N–Fe–N": [130], "N–Fe–O": [84, 100], "O–Fe–O": [170]}, "centre's_charge_e": {"intrinsic": 1.24, "Bader": 1.32}, "centre's_intrinsic_spin_population": 3.68, "dipole_moment_D": 2.4, "highest_filled_level_eV": -5.04, "orbital_gap_eV": 4.72, "zero_point_energy_kJ_per_mol": 1049.4, "entropy_at_298_K_J_per_mol_K": 635, "strongest_harmonic_infrared_bands_[cm⁻¹,km/mol]": [[649, 157], [1234, 160], [3006, 178], [3040, 124], [3119, 144]], "atoms_Å": "Fe 0.000 0.000 0.000; O 0.623 1.722 -0.384; C 1.789 2.132 0.248; C 1.786 3.652 0.387; C 3.007 1.721 -0.583; C 1.816 1.546 1.682; N 1.366 0.150 1.745; C 2.454 -0.814 1.603; C 0.642 -0.136 2.976; H 1.766 4.107 -0.604; H 2.670 4.017 0.919; H 0.894 3.975 0.928; H 3.951 1.935 -0.074; H 2.991 2.269 -1.526; H 2.973 0.660 -0.832; H 2.802 1.660 2.153; H 1.104 2.131 2.267; H 3.025 -0.617 0.701; H 2.033 -1.818 1.535; H 3.136 -0.766 2.463; H -0.188 0.561 3.086; H 0.242 -1.149 2.926; H 1.292 -0.050 3.859; O -0.482 -1.805 0.114; C -1.765 -2.146 -0.292; C -1.777 -2.442 -1.794; C -2.220 -3.398 0.453; C -2.737 -1.006 0.102; N -2.190 0.334 -0.148; C -2.520 0.854 -1.471; C -2.622 1.297 0.856; H -1.176 -3.333 -1.983; H -2.786 -2.617 -2.176; H -1.322 -1.627 -2.359; H -1.559 -4.229 0.204; H -3.245 -3.680 0.194; H -2.164 -3.230 1.531; H -3.720 -1.121 -0.375; H -2.885 -1.087 1.181; H -1.981 1.788 -1.631; H -2.226 0.149 -2.244; H -3.600 1.038 -1.564; H -3.708 1.466 0.815; H -2.108 2.243 0.686; H -2.364 0.934 1.850"}}, {"species": "Fe(dmamp)", "name": "(1-dimethylamino-2-methyl-2-propoxo)iron", "formula": "C6H14FeNO", "spin": "sextet", "⟨S²⟩_in_ωB97M-V": 8.757, "spins_tried": ["doublet", "quartet", "sextet"], "electronic_energies_of_other_low_spins_over_this_one_kJ_per_mol": {"broken-symmetry quartet (a mixture of spins, with ⟨S²⟩ = 4.43 in ωB97M-V)": {"ωB97M-V": 12.3, "PBE0-D3(BJ)": 37.1, "r²SCAN-D4": 30.0, "ωB97M(2)": 30.0}}, "starts_relaxed": {"by the learned potential": 58, "by DFT, until clearly higher": 4}, "in_PBE0-D3(BJ)": {"bonds_to_the_centre": [{"ligand": "dmamp", "count": 1, "binds": "by 2 of its 2 possible donor atoms", "distances_Å": {"Fe–O": 1.844, "Fe–N": 2.252}, "sum_of_those_bonds'_orders": 0.74, "ligand's_intrinsic_charge_e": -0.67}], "angles_degrees": {"N–Fe–O": [83]}, "centre's_charge_e": {"intrinsic": 0.67, "Bader": 0.63}, "centre's_intrinsic_spin_population": 4.63, "dipole_moment_D": 4.31, "highest_filled_level_eV": -4.34, "orbital_gap_eV": 2.92, "zero_point_energy_kJ_per_mol": 524.5, "entropy_at_298_K_J_per_mol_K": 448, "strongest_harmonic_infrared_bands_[cm⁻¹,km/mol]": [[642, 68], [1235, 52], [3002, 65], [3010, 80], [3137, 61]], "atoms_Å": "Fe 0.000 0.000 0.000; O 0.619 1.715 0.278; C 1.949 2.050 0.035; C 2.016 3.454 -0.562; C 2.731 2.047 1.350; C 2.520 1.078 -1.021; N 2.060 -0.310 -0.857; C 2.004 -0.991 -2.147; C 2.908 -1.081 0.047; H 1.616 4.172 0.154; H 3.042 3.742 -0.807; H 1.410 3.504 -1.469; H 3.799 2.219 1.192; H 2.601 1.110 1.891; H 2.345 2.840 1.991; H 3.617 1.118 -1.064; H 2.143 1.414 -1.989; H 2.997 -1.053 -2.612; H 1.619 -2.002 -2.008; H 1.333 -0.457 -2.820; H 3.930 -1.165 -0.347; H 2.495 -2.083 0.165; H 2.953 -0.610 1.025"}}, {"species": "dmamp", "name": "1-dimethylamino-2-methyl-2-propoxyl radical", "formula": "C6H14NO", "smiles": "CN(C)CC(C)(C)[O]", "spin": "doublet", "⟨S²⟩_in_ωB97M-V": 0.758}], "notes_on_the_results": {"doubts": ["Without the double hybrid the functionals' values of the reaction energy still span 49 kJ/mol, and no CCSD(T) decides between them.", "The methods disagree on the spin of Fe(dmamp)2: the triplet is lower in ωB97M(2). Every value is for the quintet."]}, "run_times": ["search over shapes, conformers and spins, with the learned potential OrbMol-v2, 3 runs (22 to 45 atoms): 70 to 963 s each on 4 vCPUs (AMD EPYC).", "PBE0-D3(BJ) relaxations and vibrations, in the DFT code (45 atoms): 21,388 s on 16 vCPUs (AMD EPYC).", "single points in four functionals, with PBE0's charges and bond orders, in the DFT code, 3 runs (45 atoms): 1,092 to 2,010 s each on 16 vCPUs (AMD EPYC).", "PBE0-D3(BJ) relaxations and vibrations, in the DFT code, 2 runs (22 to 23 atoms): 129 to 1,606 s each on 8 vCPUs (AMD EPYC).", "single points in four functionals, with PBE0's charges and bond orders, in the DFT code, 3 runs (22 to 23 atoms): 93 to 1,067 s each on 8 vCPUs (AMD EPYC).", "PBE0-D3(BJ) single points of the two unrelaxed fragments, in the DFT code (23 atoms): 32 s on 16 vCPUs (AMD EPYC)."]}